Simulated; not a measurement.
{"capacitor": "A film of polar (Pca2₁) ZrO₂ (001), 8 cation planes thick, at the polar bulk's lattice, between CoAl(110) electrodes", "model": "It's a periodic stack at 0 K, which starts as one domain with abrupt, coherent interfaces, though the search may move their outermost anions. One slab of the electrode joins the film's top to the next image's bottom, which shorts the capacitor. The cell's area is 80.0 Å², each plane has 6 of the film's cations, and the electrodes are strained onto it. Unless a change is named, the film starts stoichiometric, with each face ending in half of a plane of O, one for each outermost cation. Polarisation is counted from the cubic fluorite's, with every O kept between its two planes of cations.", "method": "Plane-wave PAW DFT in VASP 6.6.1 at 520 eV, with 2 irreducible k-points, Gaussian smearing of 0.15 eV and no spin. For each face the learned potential PET-MAD proposed structures, from a basin-hopping search of the registry and the outermost atoms' places, at one orientation of the electrode. Where it found several low ones, they were ranked by three DFT steps each, in a film of 6 cation planes whose middle was held as in the bulk. The whole stack's atoms and its third cell vector were then relaxed in r²SCAN+rVV10, with PET-MAD proposing the steps. Every other method is a single point on that structure. A barrier is the distance from the Fermi level to the film's band edge, extrapolated to its outermost cations along the straight line of the electrostatic potential at its middle's atoms, whose slope is the field. In a polar (001) fluorite that line is fitted with a tail from each face, which falls to 31% a plane, so its field is the one that the middle would have without the faces' distortions. r²SCAN+rVV10's edges are those of a crystal that repeats the film's middle, on a Γ-centred mesh and without spin–orbit coupling. Each other method's edges are those, moved by its difference from r²SCAN+rVV10 in the bulk. r²SCAN+rVV10, PBEsol, LDA and RPBE, whose gaps are too small, are each self-consistent in the whole stack. The values with HSE06's edges keep r²SCAN+rVV10's potential and Fermi level in the stack. The polarisation is the Berry phase of the crystal that repeats the middle, and the displacement field adds the electrons' response to the film's field, by PBEsol's optical permittivity. A layer's offset is null where it lacks a fifth or more of the bulk's anions. A contact is a pair within 1.2 times the sum of its covalent radii, and isn't a bond where anions lie between two metals.", "known_errors": "These ideal interfaces miss our marks against measured ones, which are rough, oxidised and full of defects. Our 52 barriers with HSE06's edges are a mean of 0.6 eV (28%) off, counting three that we couldn't calculate as wholly wrong, and their changes between electrodes 0.47 eV (94%), with 71% of signs right. In GaN the Fermi level always came out too near the valence band, by up to 1.2 eV. In our own tests, HSE06 in the whole stack differed from its edges alone by a mean of 0.15 eV, and by up to 0.7 (25%). An electrode twice as thick moved two stacks' barriers by up to 0.07 eV (3%), and Quantum ESPRESSO matched VASP's PBEsol barriers to a mean of 0.01 eV (under 1%). The barriers' changes on switching also miss our mark. Eight are a mean of 0.7 eV (130%) from measured ones, which is worse than guessing no change. SrRuO₃'s screening length on BaTiO₃ is 2.1 and 3.4 times two measured ones. An electrode twice as thick moved two stacks' changes by 0.05 eV (14 and 10%). Faces of nearly the same energy can have very different barriers, and the search can miss a lower one. Between HfO₂, Hf₀.₅Zr₀.₅O₂ and ZrO₂ on one electrode, beyond the usual shift between those films, 30% of the barriers differed by over 0.25 eV (14% of their mean), and the worst by 2.5 eV, which can reverse the change on switching. So such a difference may come from the face that was found, and not from the film or electrode.", "numerical_checks": "The relaxation took 5 DFT points, and left a largest force of 0.037 eV/Å. With the faces' tails fitted, r²SCAN+rVV10's voltage across the film, as the top's barrier less the bottom's, is 1.12 V, where a plain line gives 0.78. A single point with spin ended with moments of up to 1.12 µB, on Co, and an energy 0.244 eV a cell lower. A finer k-mesh moves PBEsol's barriers by up to 0.009 eV (0.2% of its gap), and the voltage across the film from 1.050 to 1.057 V (by 1%). Spin moves r²SCAN+rVV10's barriers by up to 0.108 eV (2.5% of its gap), and the voltage across the film from 1.117 to 1.220 V (by 9%).", "doubts": ["The electrode is strained by up to 6.5%."], "the_film's_bulk": {"lattice": "stress-free", "atoms_in_its_cell": 12, "that_cell's_r²SCAN+rVV10_edges_A": [5.269, 5.059, 5.081], "angles_deg": [90.0, 90.0, 90.0], "gaps_eV": {"r²SCAN+rVV10": 4.39, "PBEsol": 3.83, "LDA": 3.79, "RPBE": 3.93, "TASK": 5.1, "HSE06": 5.53}, "the_polar_phase's_r²SCAN+rVV10_polarisation_across_the_film_uC_per_cm2": 54.3, "its_PBEsol_optical_permittivity": 5.43}, "the_electrodes": {"crystal": "CsCl-type CoAl", "face": "CoAl(110)", "r²SCAN+rVV10_bulk_a_b_c_A": [2.817, 2.817, 2.817], "principal_strains_to_fit_the_film_percent": [-4.7, -6.5], "atomic_planes": 5, "atoms_in_its_first_plane": {"Al": 8, "Co": 8}}, "on_switching": {"about": "The downward state is the upward one inverted. Each polarity has its own lowest interfaces, so these include any change in their bonding or registry, which a real electrode may not follow. The effective screening length is ε₀ times the barrier's change over the displacement field's, and is negative where that bonding outweighs the imperfect screening.", "either_electrode": {"electron_barrier_with_the_polarisation_pointing_away_less_towards_it_eV": {"r²SCAN+rVV10": -1.12, "PBEsol": -1.05, "LDA": -1.05, "RPBE": -1.06, "the_methods_agree_in_sign": "yes", "PBEsol_on_a_finer_k-mesh": -1.06, "r²SCAN+rVV10_with_spin": -1.22}, "r²SCAN+rVV10_effective_screening_length_A": -0.072}}, "polarised_upwards": {"outcome": "It stays polar, with 120% of the bulk's polarisation across its middle.", "between_the_outermost_cation_planes_A": 17.56, "barriers_at_the_bottom_and_top_eV": {"HSE06's edges on r²SCAN+rVV10's line-up": {"for_electrons": [1.53, 2.65], "for_holes": [4.03, 2.91]}, "r²SCAN+rVV10": {"for_electrons": [1.12, 2.24], "for_holes": [3.3, 2.18]}, "PBEsol": {"for_electrons": [0.91, 1.96], "for_holes": [2.94, 1.89]}, "LDA": {"for_electrons": [0.86, 1.91], "for_holes": [2.95, 1.91]}, "RPBE": {"for_electrons": [0.96, 2.02], "for_holes": [2.99, 1.93]}, "PBEsol_on_a_finer_k-mesh": {"for_electrons": [0.9, 1.96], "for_holes": [2.95, 1.9]}, "r²SCAN+rVV10_with_spin": {"for_electrons": [1.13, 2.35], "for_holes": [3.29, 2.07]}}, "upward_field_in_the_film_MV_per_cm": {"r²SCAN+rVV10": 6.4, "PBEsol": 6.0, "LDA": 6.0, "RPBE": 6.0}, "r²SCAN+rVV10_in_the_middle": {"upward_polarisation_of_its_structure_at_no_field_uC_per_cm2": 65.4, "upward_displacement_field_uC_per_cm2": 68.4, "strain_across_the_film_percent": -0.5}, "r²SCAN+rVV10_cation_planes_from_the_bottom": {"height_A": [0.0, 2.52, 5.06, 7.59, 10.12, 12.65, 15.15, 17.56], "cations'_offset_above_their_layer's_anions_A": [null, 0.34, 0.34, 0.34, 0.35, 0.36, 0.37, null], "that_offset_in_the_bulk_A": [0.29, 0.29, 0.29, 0.29, 0.29, 0.29, 0.29, 0.29], "states_at_the_Fermi_level_per_eV_and_cation": [0.033, 0.0023, 0.00011, 8.9e-06, 2.1e-05, 0.00033, 0.0034, 0.06], "cations'_mean_Bader_charge_e": [2.54, 2.67, 2.68, 2.68, 2.68, 2.68, 2.68, 2.38]}, "r²SCAN+rVV10_interfaces": {"bottom": {"outermost_cations_to_the_electrode's_first_plane_A": 2.82, "that_plane's_buckling_A": 0.77, "outermost_non-metals'_heights_beyond_those_cations_A": {"O": [1.25, 1.26, 1.27, 1.28, 1.39, 1.45]}, "contacts_from_the_film_to_the_electrode": [{"pair": "O–Al", "per_nm2": 11.3, "shortest_and_mean_A": [1.87, 1.95]}, {"pair": "O–Co", "per_nm2": 7.5, "shortest_and_mean_A": [1.92, 1.98]}, {"pair": "Zr–Al", "per_nm2": 15.0, "shortest_and_mean_A": [2.93, 3.23]}, {"pair": "Zr–Co", "per_nm2": 10.0, "shortest_and_mean_A": [3.1, 3.22]}], "Bader_charge_of_the_electrode's_nearer_half_e_per_nm2": 4.87, "outermost_non-metals'_mean_Bader_charges_e": {"O": -1.46}, "search": "PET-MAD relaxed 192 structures, and DFT tried 4. In J/m² over the chosen one they had 0.00, 0.05, 0.05, 0.12 in r²SCAN+rVV10, roughly, and 0.00, 0.05, 0.06, 0.09 on PET-MAD."}, "top": {"outermost_cations_to_the_electrode's_first_plane_A": 2.45, "that_plane's_buckling_A": 1.0, "outermost_non-metals'_heights_beyond_those_cations_A": {"O": [0.02, 0.02, 0.23, 0.25, 0.47, 0.48]}, "contacts_from_the_film_to_the_electrode": [{"pair": "O–Al", "per_nm2": 2.5, "shortest_and_mean_A": [1.92, 1.92]}, {"pair": "O–Co", "per_nm2": 5.0, "shortest_and_mean_A": [2.02, 2.03]}, {"pair": "Zr–Co", "per_nm2": 20.0, "shortest_and_mean_A": [2.76, 3.11]}, {"pair": "Zr–Al", "per_nm2": 20.0, "shortest_and_mean_A": [2.81, 3.12]}], "the_film_is_reconstructed_here": "Its atoms under the outermost cations lie up to 0.5 Å from the bulk's sites.", "Bader_charge_of_the_electrode's_nearer_half_e_per_nm2": -1.05, "outermost_non-metals'_mean_Bader_charges_e": {"O": -1.33}, "search": "PET-MAD relaxed 192 structures, and DFT tried 4. In J/m² over the chosen one they had 0.04, 0.04, 0.00, 0.05 in r²SCAN+rVV10, roughly, and -0.04, -0.04, 0.00, 0.00 on PET-MAD."}}, "r²SCAN+rVV10_structure": {"formula": "O96Zr48Al40Co40", "cell_A": [[5.269, 0.0, 0.0], [0.0, 15.177, 0.0], [-1.828, -6.802, 31.188]], "only_these_atoms_are_printed": "those from 0.7 Å inside the outermost cations' planes to 3.7 Å outside", "atoms_x_y_z_A": "Co 1.06 11.73 -3.02; Co 3.41 11.75 -3.02; Al 4.87 9.99 -3.01; Co 0.96 8.06 -2.99; Co 3.57 8.04 -2.97; Co 3.60 4.36 -2.95; Co 0.94 4.37 -2.93; Al 4.90 6.23 -2.89; Al 2.27 6.18 -2.87; Al 2.24 2.40 -2.84; Co 0.90 0.52 -2.81; Co 3.61 0.54 -2.79; Al 2.26 13.78 -2.78; Al 4.87 13.54 -2.68; Al 4.90 2.43 -2.32; Al 2.26 9.92 -2.26; O 0.94 14.17 -1.45; O 3.59 14.24 -1.39; O 0.95 3.35 -1.28; O 3.59 9.04 -1.27; O 3.67 3.45 -1.26; O 1.02 8.93 -1.25; Zr 5.06 4.86 -0.09; Zr 2.42 7.66 -0.06; Zr 2.43 12.70 -0.06; Zr 5.03 15.11 0.01; Zr 5.05 10.00 0.06; Zr 2.41 2.59 0.15; O 3.32 5.92 0.53; O 0.67 6.62 0.55; O 0.71 11.73 0.59; O 3.31 11.04 0.66; Zr 2.71 4.99 17.51; Zr 0.08 12.68 17.52; Zr 0.08 2.50 17.55; Zr 2.72 15.16 17.56; O 2.20 6.96 17.58; O 4.83 10.72 17.58; Zr 0.17 7.62 17.62; Zr 2.81 10.03 17.63; O 4.65 5.72 17.79; O 2.01 11.93 17.81; O 4.60 0.69 18.03; O 1.97 1.79 18.05; Al 0.17 10.54 19.40; Al 2.80 7.12 19.41; Co 4.39 5.13 19.73; Co 1.75 12.52 19.76; Co 4.42 1.26 19.96; Co 1.79 1.21 19.97; Al 3.09 3.19 20.03; Al 0.46 14.47 20.06; Co 1.78 5.09 20.11; Co 4.43 12.57 20.14; Co 4.24 8.75 20.18; Co 1.61 8.93 20.18; Al 0.45 3.23 20.24; Al 3.09 14.41 20.25; Al 0.39 6.97 20.38; Al 3.03 10.71 20.40"}}, "notes_on_the_results": {"doubts": ["In this stack, spin moves r²SCAN+rVV10's barriers by up to 0.108 eV (2.5% of its gap), and the voltage across the film from 1.117 to 1.220 V (by 9%)."]}, "run_times": ["r²SCAN+rVV10 relaxation of the film's bulk crystal in VASP (12 atoms): 608 s on 32 vCPUs (AMD EPYC).", "r²SCAN+rVV10, PBEsol, LDA, RPBE, TASK band edges of the film's bulk crystal in VASP (12 atoms): 92 s on 32 vCPUs (AMD EPYC).", "HSE06 band edges of the film's bulk crystal in VASP (12 atoms): 2,387 s on 32 vCPUs (AMD EPYC).", "r²SCAN+rVV10 Berry phases and PBEsol optical permittivity of the film's bulk crystal in VASP (12 atoms): 736 s on 32 vCPUs (AMD EPYC).", "r²SCAN+rVV10 relaxation of an electrode's bulk crystal in VASP (2 atoms): 168 s on 16 vCPUs (AMD EPYC).", "search for an interface's structure with the learned potential PET-MAD, 2 runs (152 atoms): 857 to 1,130 s each on 32 vCPUs (AMD EPYC, Intel Xeon).", "first relaxation of a capacitor with the learned potential PET-MAD, 8 runs (188 to 224 atoms): 21 to 55 s each on 8 vCPUs (AMD EPYC, Intel Xeon).", "r²SCAN+rVV10 relaxation of a capacitor in VASP, with steps from PET-MAD, 8 runs (188 to 224 atoms): 2,075 to 5,495 s each on 32 vCPUs (AMD EPYC, Intel Xeon).", "r²SCAN+rVV10 single point of a capacitor in VASP, with Bader charges by critic2 (224 atoms): 2,510 s on 32 vCPUs (AMD EPYC).", "PBEsol, LDA, RPBE single points of a capacitor in VASP (224 atoms): 2,086 s on 32 vCPUs (Intel Xeon).", "PBEsol single point of a capacitor in VASP (224 atoms): 1,794 s on 32 vCPUs (Intel Xeon).", "r²SCAN+rVV10 single point of a capacitor with spin in VASP (224 atoms): 4,761 s on 32 vCPUs (Intel Xeon).", "single points of a capacitor in VASP, with no result: 2,206 s on 32 vCPUs (AMD EPYC).", "r²SCAN+rVV10 band edges and Berry phase of a crystal that repeats the film's middle in VASP (12 atoms): 71 s on 32 vCPUs (Intel Xeon)."]}